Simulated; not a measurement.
{"material": "amorphous Y₀.₆Ga₀.₄O₀.₉₁N₀.₃₉ on 4H-SiC", "family": "amorphous insulators on GaN and silicon carbide", "design": {"channel": "4H-SiC", "host": "Y", "guest": "Ga", "share": 0.4, "nitrogen": 0.3}, "what": "one periodic stack of amorphous Y₀.₆Ga₀.₄O₀.₉₁N₀.₃₉ and 4H-SiC(0001), with two interfaces", "formula": "Ga18Y27C120H24N21O48Si120", "method": "Quenched from the melt with the learned potential PET-MAD, and partly relaxed in r²SCAN with the channel's inner planes held. The barriers use this stack's line-up, HSE06 edges for the channel, and dielectric-dependent PBE0 edges for the vibrating glass. The channel is two mirrored halves, whose backs are capped with hydrogen and face each other across a gap.", "check_against_measurements": {"summary": "Barriers for holes were compared with 18 photoemission values from three groups, mostly of simple oxides on GaN. A change of insulator within one group's values was 0.63 eV off, against 1.03 eV for predicting no change, but among the metal oxides alone it was hardly better than predicting no change. Barriers for electrons failed the same check (1.6 eV off, no better than no change), and oxynitrides, the interface's own dipole and the other properties are unchecked.", "properties": {"barrier for holes": {"bar": "missed, with an error in a change of 0.63 eV, where 0.5 was allowed and predicting no change gives 1.03", "least_change_taken_as_resolved": "0.65 eV"}}, "failed": {"barrier for electrons": "an error in a change of 1.63 eV, against a bar of 0.50 and 1.60 for predicting no change"}}, "known_limit": "Against 12 measured cases on GaN and SiC, ten of this method's conduction edges were within about 0.8 eV, as often high as low. MgO's was about 3 eV too low, and that of an oxide of Al and Ti 1.5 eV too high. So a change in the barrier for electrons between insulators was no better than predicting none.", "caveats": ["By our own rule, a cell is partly crystallised if its cations' strongest Bragg peak is over half a perfect crystal's. Glassy ones have 0.15 to 0.4 of it, and some lie between.", "The hybrid's gaps of these glasses can miss those of real films by about 2 eV either way. Silica's is 9.9 eV against a measured 8.9 (Afanas'ev and Stesmans, 2000), and MgO's barriers on GaN are 2.3 eV for holes and 0.1 for electrons, against a measured 1.2 and 2.8 (Supardan and colleagues, 2019)."], "quench_ps": 13.8, "partly_crystallised": false, "strongest_bragg_peak_of_the_cations": 0.17, "barriers_ev": {"electrons": -0.049, "holes": 0.721}, "r2scan_gap_at_one_k_point_ev": 2.559, "largest_force_left_ev_angstrom": 0.061, "structure_from_learned_potential": {"lattice_angstrom": [[9.228, 5.328, 0.0], [-9.228, 5.328, 0.0], [0.0, 0.0, 46.732]], "sites_fractional": [["Si", 0.0021, 0.5092, 0.5862], ["Si", 0.1729, 0.8412, 0.5898], ["Si", 0.0053, 0.0082, 0.5857], ["Si", 0.1656, 0.3422, 0.5861], ["Si", 0.3446, 0.6689, 0.5848], ["Si", 0.3345, 0.1741, 0.5868], ["Si", 0.4988, 0.4982, 0.5857], ["Si", 0.67, 0.8393, 0.5847], ["Si", 0.5018, 0.0037, 0.586], ["Si", 0.6679, 0.3388, 0.5877], ["Si", 0.8326, 0.6718, 0.5897], ["Si", 0.8301, 0.1674, 0.5858], ["C", 0.1729, 0.6729, 0.5745], ["C", 0.3345, 0.0055, 0.5738], ["C", 0.1689, 0.1742, 0.5731], ["C", 0.3346, 0.5002, 0.5716], ["C", 0.5043, 0.8395, 0.5719], ["C", 0.5022, 0.3345, 0.5728], ["C", 0.6669, 0.6691, 0.5734], ["C", 0.8372, 0.0052, 0.5724], ["C", 0.667, 0.1716, 0.5732], ["C", 0.8338, 0.5063, 0.5743], ["C", 0.0025, 0.8369, 0.5749], ["C", 0.9969, 0.3383, 0.573], ["Si", 0.1676, 0.6681, 0.5331], ["Si", 0.333, 0.0008, 0.533], ["Si", 0.1673, 0.1678, 0.5325], ["Si", 0.3334, 0.4997, 0.532], ["Si", 0.5006, 0.8344, 0.532], ["Si", 0.5004, 0.333, 0.5325], ["Si", 0.667, 0.6669, 0.5329], ["Si", 0.8342, 0.0009, 0.5321], ["Si", 0.6666, 0.1679, 0.5326], ["Si", 0.833, 0.5013, 0.5332], ["Si", 0.0004, 0.8335, 0.5335], ["Si", 0.9993, 0.3342, 0.5325], ["C", 0.1667, 0.5, 0.5192], ["C", 0.3333, 0.8333, 0.5192], ["C", 0.1667, 1.0, 0.5192], ["C", 0.3333, 0.3333, 0.5192], ["C", 0.5, 0.6667, 0.5192], ["C", 0.5, 0.1667, 0.5192], ["C", 0.6667, 0.5, 0.5192], ["C", 0.8333, 0.8333, 0.5192], ["C", 0.6667, 1.0, 0.5192], ["C", 0.8333, 0.3333, 0.5192], ["C", 0.0, 0.6667, 0.5192], ["C", 0.0, 0.1667, 0.5192], ["Si", 0.1667, 0.5, 0.4787], ["Si", 0.3333, 0.8333, 0.4787], ["Si", 0.1667, 1.0, 0.4787], ["Si", 0.3333, 0.3333, 0.4787], ["Si", 0.5, 0.6667, 0.4787], ["Si", 0.5, 0.1667, 0.4787], ["Si", 0.6667, 0.5, 0.4787], ["Si", 0.8333, 0.8333, 0.4787], ["Si", 0.6667, 1.0, 0.4787], ["Si", 0.8333, 0.3333, 0.4787], ["Si", 0.0, 0.6667, 0.4787], ["Si", 0.0, 0.1667, 0.4787], ["C", 0.1667, 0.6667, 0.4652], ["C", 0.3333, 0.0, 0.4652], ["C", 0.1667, 0.1667, 0.4652], ["C", 0.3333, 0.5, 0.4652], ["C", 0.5, 0.8333, 0.4652], ["C", 0.5, 0.3333, 0.4652], ["C", 0.6667, 0.6667, 0.4652], ["C", 0.8333, 0.0, 0.4652], ["C", 0.6667, 0.1667, 0.4652], ["C", 0.8333, 0.5, 0.4652], ["C", 0.0, 0.8333, 0.4652], ["C", 0.0, 0.3333, 0.4652], ["Si", 0.1667, 0.6667, 0.4248], ["Si", 0.3333, 0.0, 0.4248], ["Si", 0.1667, 0.1667, 0.4248], ["Si", 0.3333, 0.5, 0.4248], ["Si", 0.5, 0.8333, 0.4248], ["Si", 0.5, 0.3333, 0.4248], ["Si", 0.6667, 0.6667, 0.4248], ["Si", 0.8333, 0.0, 0.4248], ["Si", 0.6667, 0.1667, 0.4248], ["Si", 0.8333, 0.5, 0.4248], ["Si", 0.0, 0.8333, 0.4248], ["Si", 0.0, 0.3333, 0.4248], ["C", 1.0, 0.5, 0.4114], ["C", 0.1667, 0.8333, 0.4114], ["C", 0.0, 0.0, 0.4114], ["C", 0.1667, 0.3333, 0.4114], ["C", 0.3333, 0.6667, 0.4114], ["C", 0.3333, 0.1667, 0.4114], ["C", 0.5, 0.5, 0.4114], ["C", 0.6667, 0.8333, 0.4114], ["C", 0.5, 1.0, 0.4114], ["C", 0.6667, 0.3333, 0.4114], ["C", 0.8333, 0.6667, 0.4114], ["C", 0.8333, 0.1667, 0.4114], ["Si", 1.0, 0.5, 0.3709], ["Si", 0.1667, 0.8333, 0.3709], ["Si", 0.0, 0.0, 0.3709], ["Si", 0.1667, 0.3333, 0.3709], ["Si", 0.3333, 0.6667, 0.3709], ["Si", 0.3333, 0.1667, 0.3709], ["Si", 0.5, 0.5, 0.3709], ["Si", 0.6667, 0.8333, 0.3709], ["Si", 0.5, 1.0, 0.3709], ["Si", 0.6667, 0.3333, 0.3709], ["Si", 0.8333, 0.6667, 0.3709], ["Si", 0.8333, 0.1667, 0.3709], ["C", 0.1667, 0.6667, 0.3574], ["C", 0.3333, 0.0, 0.3574], ["C", 0.1667, 0.1667, 0.3574], ["C", 0.3333, 0.5, 0.3574], ["C", 0.5, 0.8333, 0.3574], ["C", 0.5, 0.3333, 0.3574], ["C", 0.6667, 0.6667, 0.3574], ["C", 0.8333, 0.0, 0.3574], ["C", 0.6667, 0.1667, 0.3574], ["C", 0.8333, 0.5, 0.3574], ["C", 0.0, 0.8333, 0.3574], ["C", 0.0, 0.3333, 0.3574], ["H", 0.1667, 0.6667, 0.3345], ["H", 0.3333, 0.0, 0.3345], ["H", 0.1667, 0.1667, 0.3345], ["H", 0.3333, 0.5, 0.3345], ["H", 0.5, 0.8333, 0.3345], ["H", 0.5, 0.3333, 0.3345], ["H", 0.6667, 0.6667, 0.3345], ["H", 0.8333, 0.0, 0.3345], ["H", 0.6667, 0.1667, 0.3345], ["H", 0.8333, 0.5, 0.3345], ["H", 0.0, 0.8333, 0.3345], ["H", 0.0, 0.3333, 0.3345], ["Si", 0.999, 0.4982, 0.0], ["Si", 0.1665, 0.8331, 0.9993], ["Si", 0.9978, 0.9962, 0.0012], ["Si", 0.1635, 0.3307, 0.001], ["Si", 0.3313, 0.6644, 0.9995], ["Si", 0.3293, 0.1648, 0.9991], ["Si", 0.4966, 0.497, 0.9998], ["Si", 0.6632, 0.8299, 0.0017], ["Si", 0.4964, 0.0009, 0.0], ["Si", 0.6651, 0.3298, 0.0004], ["Si", 0.8301, 0.6615, 0.9982], ["Si", 0.8315, 0.1655, 0.9984], ["C", 0.1655, 0.6656, 0.0128], ["C", 0.3304, 0.9994, 0.0135], ["C", 0.1636, 0.1643, 0.0136], ["C", 0.3314, 0.498, 0.0136], ["C", 0.4968, 0.8325, 0.0131], ["C", 0.4981, 0.3313, 0.0128], ["C", 0.6646, 0.6626, 0.0132], ["C", 0.8313, 0.9989, 0.0134], ["C", 0.6656, 0.1645, 0.0134], ["C", 0.8319, 0.4984, 0.0131], ["C", 0.9971, 0.8287, 0.013], ["C", 0.9975, 0.3314, 0.0133], ["Si", 0.1665, 0.6666, 0.0536], ["Si", 0.3327, 1.0, 0.0538], ["Si", 0.1663, 0.1662, 0.054], ["Si", 0.3331, 0.4998, 0.054], ["Si", 0.4992, 0.8333, 0.0538], ["Si", 0.4996, 0.3329, 0.0536], ["Si", 0.6666, 0.6656, 0.0538], ["Si", 0.8331, 0.0004, 0.0539], ["Si", 0.6667, 0.1663, 0.0538], ["Si", 0.8333, 0.5002, 0.0537], ["Si", 0.9994, 0.8321, 0.0536], ["Si", 0.9992, 0.3329, 0.0538], ["C", 0.1667, 0.5, 0.0672], ["C", 0.3333, 0.8333, 0.0672], ["C", 0.1667, 1.0, 0.0672], ["C", 0.3333, 0.3333, 0.0672], ["C", 0.5, 0.6667, 0.0672], ["C", 0.5, 0.1667, 0.0672], ["C", 0.6667, 0.5, 0.0672], ["C", 0.8333, 0.8333, 0.0672], ["C", 0.6667, 1.0, 0.0672], ["C", 0.8333, 0.3333, 0.0672], ["C", 0.0, 0.6667, 0.0672], ["C", 0.0, 0.1667, 0.0672], ["Si", 0.1667, 0.5, 0.1078], ["Si", 0.3333, 0.8333, 0.1078], ["Si", 0.1667, 1.0, 0.1078], ["Si", 0.3333, 0.3333, 0.1078], ["Si", 0.5, 0.6667, 0.1078], ["Si", 0.5, 0.1667, 0.1078], ["Si", 0.6667, 0.5, 0.1078], ["Si", 0.8333, 0.8333, 0.1078], ["Si", 0.6667, 1.0, 0.1078], ["Si", 0.8333, 0.3333, 0.1078], ["Si", 0.0, 0.6667, 0.1078], ["Si", 0.0, 0.1667, 0.1078], ["C", 0.1667, 0.6667, 0.1213], ["C", 0.3333, 0.0, 0.1213], ["C", 0.1667, 0.1667, 0.1213], ["C", 0.3333, 0.5, 0.1213], ["C", 0.5, 0.8333, 0.1213], ["C", 0.5, 0.3333, 0.1213], ["C", 0.6667, 0.6667, 0.1213], ["C", 0.8333, 0.0, 0.1213], ["C", 0.6667, 0.1667, 0.1213], ["C", 0.8333, 0.5, 0.1213], ["C", 0.0, 0.8333, 0.1213], ["C", 0.0, 0.3333, 0.1213], ["Si", 0.1667, 0.6667, 0.1616], ["Si", 0.3333, 0.0, 0.1616], ["Si", 0.1667, 0.1667, 0.1616], ["Si", 0.3333, 0.5, 0.1616], ["Si", 0.5, 0.8333, 0.1616], ["Si", 0.5, 0.3333, 0.1616], ["Si", 0.6667, 0.6667, 0.1616], ["Si", 0.8333, 0.0, 0.1616], ["Si", 0.6667, 0.1667, 0.1616], ["Si", 0.8333, 0.5, 0.1616], ["Si", 0.0, 0.8333, 0.1616], ["Si", 0.0, 0.3333, 0.1616], ["C", 1.0, 0.5, 0.175], ["C", 0.1667, 0.8333, 0.175], ["C", 0.0, 0.0, 0.175], ["C", 0.1667, 0.3333, 0.175], ["C", 0.3333, 0.6667, 0.175], ["C", 0.3333, 0.1667, 0.175], ["C", 0.5, 0.5, 0.175], ["C", 0.6667, 0.8333, 0.175], ["C", 0.5, 1.0, 0.175], ["C", 0.6667, 0.3333, 0.175], ["C", 0.8333, 0.6667, 0.175], ["C", 0.8333, 0.1667, 0.175], ["Si", 1.0, 0.5, 0.2155], ["Si", 0.1667, 0.8333, 0.2155], ["Si", 0.0, 0.0, 0.2155], ["Si", 0.1667, 0.3333, 0.2155], ["Si", 0.3333, 0.6667, 0.2155], ["Si", 0.3333, 0.1667, 0.2155], ["Si", 0.5, 0.5, 0.2155], ["Si", 0.6667, 0.8333, 0.2155], ["Si", 0.5, 1.0, 0.2155], ["Si", 0.6667, 0.3333, 0.2155], ["Si", 0.8333, 0.6667, 0.2155], ["Si", 0.8333, 0.1667, 0.2155], ["C", 0.1667, 0.6667, 0.229], ["C", 0.3333, 0.0, 0.229], ["C", 0.1667, 0.1667, 0.229], ["C", 0.3333, 0.5, 0.229], ["C", 0.5, 0.8333, 0.229], ["C", 0.5, 0.3333, 0.229], ["C", 0.6667, 0.6667, 0.229], ["C", 0.8333, 0.0, 0.229], ["C", 0.6667, 0.1667, 0.229], ["C", 0.8333, 0.5, 0.229], ["C", 0.0, 0.8333, 0.229], ["C", 0.0, 0.3333, 0.229], ["H", 0.1667, 0.6667, 0.2519], ["H", 0.3333, 0.0, 0.2519], ["H", 0.1667, 0.1667, 0.2519], ["H", 0.3333, 0.5, 0.2519], ["H", 0.5, 0.8333, 0.2519], ["H", 0.5, 0.3333, 0.2519], ["H", 0.6667, 0.6667, 0.2519], ["H", 0.8333, 0.0, 0.2519], ["H", 0.6667, 0.1667, 0.2519], ["H", 0.8333, 0.5, 0.2519], ["H", 0.0, 0.8333, 0.2519], ["H", 0.0, 0.3333, 0.2519], ["O", 0.3313, 0.6538, 0.9645], ["N", 0.1062, 0.491, 0.8159], ["Y", 0.6282, 0.1906, 0.8759], ["Ga", 0.1688, 0.1253, 0.7033], ["O", 0.0542, 0.1713, 0.8903], ["N", 0.7703, 0.9457, 0.7677], ["Y", 0.9534, 0.0177, 0.7991], ["Y", 0.085, 0.3963, 0.6988], ["Y", 0.8293, 0.0194, 0.8743], ["Ga", 0.1715, 0.202, 0.6408], ["Ga", 0.2697, 0.4522, 0.814], ["O", 0.3713, 0.5783, 0.7838], ["Y", 0.8004, 0.8941, 0.7175], ["O", 0.0105, 0.0214, 0.6219], ["O", 0.9926, 0.4948, 0.9646], ["N", 0.829, 0.4465, 0.9134], ["N", 0.8249, 0.659, 0.9602], ["N", 0.061, 0.6594, 0.7601], ["O", 0.1692, 0.8347, 0.9641], ["Y", 0.4557, 0.6651, 0.8819], ["O", 0.9427, 0.918, 0.8458], ["Ga", 0.8285, 0.3285, 0.9446], ["O", 0.5055, 0.0057, 0.6211], ["O", 0.5868, 0.5543, 0.8939], ["Ga", 0.3217, 0.4945, 0.9477], ["Ga", 0.9014, 0.353, 0.8184], ["Ga", 0.1156, 0.6472, 0.8379], ["O", 0.1667, 0.3328, 0.9654], ["O", 0.2909, 0.5093, 0.7244], ["N", 0.1408, 0.5973, 0.8778], ["O", 0.5743, 0.4676, 0.6734], ["N", 0.3389, 0.2099, 0.7237], ["O", 0.3213, 0.1621, 0.9646], ["Y", 0.1382, 0.4975, 0.7665], ["Y", 0.4145, 0.7623, 0.7132], ["Ga", 0.9786, 0.3289, 0.6359], ["O", 0.4928, 0.4805, 0.6203], ["O", 0.376, 0.6646, 0.6189], ["N", 0.4861, 0.1364, 0.6697], ["Y", 0.6205, 0.4477, 0.9313], ["Y", 0.8188, 0.5133, 0.6599], ["Ga", 0.1022, 0.8048, 0.7871], ["N", 0.8749, 0.2899, 0.8567], ["O", 0.6836, 0.8531, 0.6199], ["O", 0.6866, 0.0134, 0.7084], ["O", 0.6853, 0.6167, 0.8107], ["Y", 0.4782, 0.4592, 0.7184], ["N", 0.8263, 0.678, 0.627], ["Y", 0.274, 0.1731, 0.7704], ["Y", 0.1269, 0.3808, 0.8712], ["O", 0.6676, 0.3485, 0.6235], ["O", 0.8215, 0.9241, 0.9179], ["Y", 0.8097, 0.4663, 0.7431], ["O", 0.4819, 0.2276, 0.9086], ["N", 0.7891, 0.3306, 0.787], ["O", 0.6654, 0.8252, 0.9665], ["O", 0.8208, 0.1632, 0.6215], ["Y", 0.3356, 0.0212, 0.9339], ["Y", 0.6497, 0.0276, 0.6605], ["O", 0.9029, 0.3523, 0.6692], ["Ga", 0.5028, 0.311, 0.6466], ["N", 0.1218, 0.2246, 0.678], ["N", 0.8334, 0.1691, 0.9612], ["N", 0.1522, 0.3472, 0.6227], ["Y", 0.6226, 0.3809, 0.8045], ["Y", 0.4051, 0.3221, 0.8733], ["Ga", 0.9158, 0.4715, 0.8774], ["O", 0.4627, 0.7935, 0.6687], ["O", 0.0038, 0.5126, 0.6224], ["O", 0.5876, 0.7017, 0.7255], ["O", 0.4262, 0.1677, 0.7987], ["Y", 0.0111, 0.1554, 0.9355], ["Y", 0.5552, 0.6621, 0.6484], ["Y", 0.1027, 0.781, 0.7179], ["O", 0.9901, 0.9879, 0.9657], ["O", 0.4908, 0.0058, 0.9651], ["O", 0.6115, 0.4848, 0.7574], ["Ga", 0.2526, 0.788, 0.8911], ["N", 0.1806, 0.8395, 0.8258], ["N", 0.1917, 0.8479, 0.6268], ["O", 0.6554, 0.8053, 0.8613], ["O", 0.9151, 0.593, 0.8484], ["O", 0.9562, 0.3417, 0.7372], ["N", 0.3289, 0.1794, 0.625], ["O", 0.1518, 0.2671, 0.7923], ["O", 0.1756, 0.6452, 0.6918], ["Ga", 0.1106, 0.9295, 0.8612], ["O", 0.2945, 0.4547, 0.91], ["O", 0.7443, 0.1205, 0.9041], ["N", 0.0877, 0.9611, 0.7755], ["O", 0.0301, 0.9374, 0.7085], ["O", 0.6725, 0.3307, 0.9653], ["Ga", 0.3627, 0.0283, 0.8278], ["O", 0.604, 0.3692, 0.8515], ["Y", 0.6066, 0.6907, 0.7761], ["Ga", 0.4575, 0.1274, 0.7104], ["Ga", 0.3502, 0.0194, 0.6406], ["Y", 0.229, 0.6855, 0.6463], ["O", 0.8804, 0.5988, 0.7036], ["Ga", 0.8611, 0.8586, 0.6388], ["Y", 0.6233, 0.9595, 0.9355], ["O", 0.4849, 0.4928, 0.964], ["O", 0.3518, 0.9275, 0.7212], ["O", 0.5156, 0.0344, 0.8448], ["O", 0.7624, 0.8566, 0.6705], ["O", 0.2742, 0.1069, 0.8525], ["N", 0.1342, 0.8702, 0.8992], ["Ga", 0.823, 0.8241, 0.9489], ["Y", 0.7454, 0.1421, 0.7509], ["N", 0.3437, 0.4667, 0.85], ["Y", 0.0115, 0.6693, 0.9346], ["Y", 0.7425, 0.6575, 0.8543], ["N", 0.4316, 0.8594, 0.9063], ["O", 0.6341, 0.2448, 0.7293]]}, "structure_after_r2scan": {"lattice_angstrom": [[9.228, 5.328, 0.0], [-9.228, 5.328, 0.0], [0.0, 0.0, 46.732]], "sites_fractional": [["Si", 0.0007, 0.5059, 0.586], ["Si", 0.1715, 0.8373, 0.5897], ["Si", 0.0041, 0.0054, 0.5857], ["Si", 0.165, 0.3398, 0.5864], ["Si", 0.3433, 0.6663, 0.5848], ["Si", 0.3342, 0.1715, 0.5869], ["Si", 0.4973, 0.4956, 0.5855], ["Si", 0.6683, 0.8366, 0.5848], ["Si", 0.5011, 0.0008, 0.5859], ["Si", 0.6671, 0.3361, 0.5877], ["Si", 0.8314, 0.6692, 0.5896], ["Si", 0.8286, 0.1642, 0.5858], ["C", 0.1715, 0.6699, 0.5743], ["C", 0.3338, 0.003, 0.5739], ["C", 0.1684, 0.1719, 0.5732], ["C", 0.3333, 0.498, 0.5715], ["C", 0.5032, 0.8372, 0.5719], ["C", 0.5016, 0.3324, 0.5727], ["C", 0.6658, 0.6669, 0.5734], ["C", 0.8362, 0.0026, 0.5724], ["C", 0.6661, 0.1691, 0.5732], ["C", 0.833, 0.5038, 0.5743], ["C", 0.0017, 0.8348, 0.5749], ["C", 0.996, 0.3355, 0.5731], ["Si", 0.1675, 0.6676, 0.5331], ["Si", 0.3329, 0.0003, 0.5331], ["Si", 0.1673, 0.1677, 0.5326], ["Si", 0.3331, 0.4992, 0.532], ["Si", 0.5005, 0.8339, 0.532], ["Si", 0.5003, 0.3325, 0.5325], ["Si", 0.6667, 0.6664, 0.5329], ["Si", 0.8339, 0.0004, 0.5322], ["Si", 0.6664, 0.1674, 0.5327], ["Si", 0.8328, 0.5008, 0.5332], ["Si", 0.0003, 0.833, 0.5335], ["Si", 0.999, 0.3336, 0.5326], ["C", 0.1667, 0.5, 0.5192], ["C", 0.3333, 0.8333, 0.5192], ["C", 0.1667, 1.0, 0.5192], ["C", 0.3333, 0.3333, 0.5192], ["C", 0.5, 0.6667, 0.5192], ["C", 0.5, 0.1667, 0.5192], ["C", 0.6667, 0.5, 0.5192], ["C", 0.8333, 0.8333, 0.5192], ["C", 0.6667, 1.0, 0.5192], ["C", 0.8333, 0.3333, 0.5192], ["C", 0.0, 0.6667, 0.5192], ["C", 0.0, 0.1667, 0.5192], ["Si", 0.1667, 0.5, 0.4787], ["Si", 0.3333, 0.8333, 0.4787], ["Si", 0.1667, 1.0, 0.4787], ["Si", 0.3333, 0.3333, 0.4787], ["Si", 0.5, 0.6667, 0.4787], ["Si", 0.5, 0.1667, 0.4787], ["Si", 0.6667, 0.5, 0.4787], ["Si", 0.8333, 0.8333, 0.4787], ["Si", 0.6667, 1.0, 0.4787], ["Si", 0.8333, 0.3333, 0.4787], ["Si", 0.0, 0.6667, 0.4787], ["Si", 0.0, 0.1667, 0.4787], ["C", 0.1667, 0.6667, 0.4652], ["C", 0.3333, 0.0, 0.4652], ["C", 0.1667, 0.1667, 0.4652], ["C", 0.3333, 0.5, 0.4652], ["C", 0.5, 0.8333, 0.4652], ["C", 0.5, 0.3333, 0.4652], ["C", 0.6667, 0.6667, 0.4652], ["C", 0.8333, 0.0, 0.4652], ["C", 0.6667, 0.1667, 0.4652], ["C", 0.8333, 0.5, 0.4652], ["C", 0.0, 0.8333, 0.4652], ["C", 0.0, 0.3333, 0.4652], ["Si", 0.1667, 0.6667, 0.4248], ["Si", 0.3333, 0.0, 0.4248], ["Si", 0.1667, 0.1667, 0.4248], ["Si", 0.3333, 0.5, 0.4248], ["Si", 0.5, 0.8333, 0.4248], ["Si", 0.5, 0.3333, 0.4248], ["Si", 0.6667, 0.6667, 0.4248], ["Si", 0.8333, 0.0, 0.4248], ["Si", 0.6667, 0.1667, 0.4248], ["Si", 0.8333, 0.5, 0.4248], ["Si", 0.0, 0.8333, 0.4248], ["Si", 0.0, 0.3333, 0.4248], ["C", 1.0, 0.5, 0.4114], ["C", 0.1667, 0.8333, 0.4114], ["C", 0.0, 0.0, 0.4114], ["C", 0.1667, 0.3333, 0.4114], ["C", 0.3333, 0.6667, 0.4114], ["C", 0.3333, 0.1667, 0.4114], ["C", 0.5, 0.5, 0.4114], ["C", 0.6667, 0.8333, 0.4114], ["C", 0.5, 1.0, 0.4114], ["C", 0.6667, 0.3333, 0.4114], ["C", 0.8333, 0.6667, 0.4114], ["C", 0.8333, 0.1667, 0.4114], ["Si", 1.0, 0.5, 0.3709], ["Si", 0.1667, 0.8333, 0.3709], ["Si", 0.0, 0.0, 0.3709], ["Si", 0.1667, 0.3333, 0.3709], ["Si", 0.3333, 0.6667, 0.3709], ["Si", 0.3333, 0.1667, 0.3709], ["Si", 0.5, 0.5, 0.3709], ["Si", 0.6667, 0.8333, 0.3709], ["Si", 0.5, 1.0, 0.3709], ["Si", 0.6667, 0.3333, 0.3709], ["Si", 0.8333, 0.6667, 0.3709], ["Si", 0.8333, 0.1667, 0.3709], ["C", 0.1667, 0.6667, 0.3574], ["C", 0.3333, 0.0, 0.3574], ["C", 0.1667, 0.1667, 0.3574], ["C", 0.3333, 0.5, 0.3574], ["C", 0.5, 0.8333, 0.3574], ["C", 0.5, 0.3333, 0.3574], ["C", 0.6667, 0.6667, 0.3574], ["C", 0.8333, 0.0, 0.3574], ["C", 0.6667, 0.1667, 0.3574], ["C", 0.8333, 0.5, 0.3574], ["C", 0.0, 0.8333, 0.3574], ["C", 0.0, 0.3333, 0.3574], ["H", 0.1667, 0.6667, 0.3345], ["H", 0.3333, 0.0, 0.3345], ["H", 0.1667, 0.1667, 0.3345], ["H", 0.3333, 0.5, 0.3345], ["H", 0.5, 0.8333, 0.3345], ["H", 0.5, 0.3333, 0.3345], ["H", 0.6667, 0.6667, 0.3345], ["H", 0.8333, 0.0, 0.3345], ["H", 0.6667, 0.1667, 0.3345], ["H", 0.8333, 0.5, 0.3345], ["H", 0.0, 0.8333, 0.3345], ["H", 0.0, 0.3333, 0.3345], ["Si", 0.0003, 0.498, 0.0004], ["Si", 0.1675, 0.8328, 0.9994], ["Si", 0.9987, 0.996, 0.0014], ["Si", 0.1644, 0.3306, 0.0009], ["Si", 0.332, 0.6636, 0.9994], ["Si", 0.3305, 0.1646, 0.9988], ["Si", 0.4978, 0.4969, 0.9998], ["Si", 0.6639, 0.8293, 0.0017], ["Si", 0.4976, 0.0002, 0.9998], ["Si", 0.6663, 0.3294, 0.0005], ["Si", 0.8312, 0.6608, 0.9984], ["Si", 0.8326, 0.165, 0.9985], ["C", 0.1667, 0.6656, 0.0129], ["C", 0.3317, 0.9994, 0.0133], ["C", 0.1649, 0.1644, 0.0134], ["C", 0.3323, 0.4976, 0.0135], ["C", 0.4976, 0.8319, 0.013], ["C", 0.4991, 0.3311, 0.0126], ["C", 0.6654, 0.6624, 0.0132], ["C", 0.832, 0.9983, 0.0135], ["C", 0.6661, 0.1639, 0.0134], ["C", 0.8328, 0.4976, 0.0132], ["C", 0.9983, 0.8287, 0.013], ["C", 0.9987, 0.3312, 0.0134], ["Si", 0.1668, 0.6665, 0.0535], ["Si", 0.333, 1.0, 0.0536], ["Si", 0.1665, 0.1661, 0.0539], ["Si", 0.3332, 0.4996, 0.0539], ["Si", 0.4992, 0.8331, 0.0537], ["Si", 0.4997, 0.3328, 0.0535], ["Si", 0.6666, 0.6654, 0.0538], ["Si", 0.8331, 0.0004, 0.0539], ["Si", 0.6667, 0.166, 0.0537], ["Si", 0.8333, 0.5001, 0.0537], ["Si", 0.9995, 0.8319, 0.0536], ["Si", 0.9994, 0.3327, 0.0538], ["C", 0.1667, 0.5, 0.0672], ["C", 0.3333, 0.8333, 0.0672], ["C", 0.1667, 1.0, 0.0672], ["C", 0.3333, 0.3333, 0.0672], ["C", 0.5, 0.6667, 0.0672], ["C", 0.5, 0.1667, 0.0672], ["C", 0.6667, 0.5, 0.0672], ["C", 0.8333, 0.8333, 0.0672], ["C", 0.6667, 1.0, 0.0672], ["C", 0.8333, 0.3333, 0.0672], ["C", 0.0, 0.6667, 0.0672], ["C", 0.0, 0.1667, 0.0672], ["Si", 0.1667, 0.5, 0.1078], ["Si", 0.3333, 0.8333, 0.1078], ["Si", 0.1667, 1.0, 0.1078], ["Si", 0.3333, 0.3333, 0.1078], ["Si", 0.5, 0.6667, 0.1078], ["Si", 0.5, 0.1667, 0.1078], ["Si", 0.6667, 0.5, 0.1078], ["Si", 0.8333, 0.8333, 0.1078], ["Si", 0.6667, 1.0, 0.1078], ["Si", 0.8333, 0.3333, 0.1078], ["Si", 0.0, 0.6667, 0.1078], ["Si", 0.0, 0.1667, 0.1078], ["C", 0.1667, 0.6667, 0.1213], ["C", 0.3333, 0.0, 0.1213], ["C", 0.1667, 0.1667, 0.1213], ["C", 0.3333, 0.5, 0.1213], ["C", 0.5, 0.8333, 0.1213], ["C", 0.5, 0.3333, 0.1213], ["C", 0.6667, 0.6667, 0.1213], ["C", 0.8333, 0.0, 0.1213], ["C", 0.6667, 0.1667, 0.1213], ["C", 0.8333, 0.5, 0.1213], ["C", 0.0, 0.8333, 0.1213], ["C", 0.0, 0.3333, 0.1213], ["Si", 0.1667, 0.6667, 0.1616], ["Si", 0.3333, 0.0, 0.1616], ["Si", 0.1667, 0.1667, 0.1616], ["Si", 0.3333, 0.5, 0.1616], ["Si", 0.5, 0.8333, 0.1616], ["Si", 0.5, 0.3333, 0.1616], ["Si", 0.6667, 0.6667, 0.1616], ["Si", 0.8333, 0.0, 0.1616], ["Si", 0.6667, 0.1667, 0.1616], ["Si", 0.8333, 0.5, 0.1616], ["Si", 0.0, 0.8333, 0.1616], ["Si", 0.0, 0.3333, 0.1616], ["C", 1.0, 0.5, 0.175], ["C", 0.1667, 0.8333, 0.175], ["C", 0.0, 0.0, 0.175], ["C", 0.1667, 0.3333, 0.175], ["C", 0.3333, 0.6667, 0.175], ["C", 0.3333, 0.1667, 0.175], ["C", 0.5, 0.5, 0.175], ["C", 0.6667, 0.8333, 0.175], ["C", 0.5, 1.0, 0.175], ["C", 0.6667, 0.3333, 0.175], ["C", 0.8333, 0.6667, 0.175], ["C", 0.8333, 0.1667, 0.175], ["Si", 1.0, 0.5, 0.2155], ["Si", 0.1667, 0.8333, 0.2155], ["Si", 0.0, 0.0, 0.2155], ["Si", 0.1667, 0.3333, 0.2155], ["Si", 0.3333, 0.6667, 0.2155], ["Si", 0.3333, 0.1667, 0.2155], ["Si", 0.5, 0.5, 0.2155], ["Si", 0.6667, 0.8333, 0.2155], ["Si", 0.5, 1.0, 0.2155], ["Si", 0.6667, 0.3333, 0.2155], ["Si", 0.8333, 0.6667, 0.2155], ["Si", 0.8333, 0.1667, 0.2155], ["C", 0.1667, 0.6667, 0.229], ["C", 0.3333, 0.0, 0.229], ["C", 0.1667, 0.1667, 0.229], ["C", 0.3333, 0.5, 0.229], ["C", 0.5, 0.8333, 0.229], ["C", 0.5, 0.3333, 0.229], ["C", 0.6667, 0.6667, 0.229], ["C", 0.8333, 0.0, 0.229], ["C", 0.6667, 0.1667, 0.229], ["C", 0.8333, 0.5, 0.229], ["C", 0.0, 0.8333, 0.229], ["C", 0.0, 0.3333, 0.229], ["H", 0.1667, 0.6667, 0.2519], ["H", 0.3333, 0.0, 0.2519], ["H", 0.1667, 0.1667, 0.2519], ["H", 0.3333, 0.5, 0.2519], ["H", 0.5, 0.8333, 0.2519], ["H", 0.5, 0.3333, 0.2519], ["H", 0.6667, 0.6667, 0.2519], ["H", 0.8333, 0.0, 0.2519], ["H", 0.6667, 0.1667, 0.2519], ["H", 0.8333, 0.5, 0.2519], ["H", 0.0, 0.8333, 0.2519], ["H", 0.0, 0.3333, 0.2519], ["O", 0.3316, 0.652, 0.9644], ["N", 0.1156, 0.4821, 0.8153], ["Y", 0.6388, 0.1843, 0.875], ["Ga", 0.172, 0.1152, 0.7028], ["O", 0.0619, 0.1638, 0.8907], ["N", 0.7778, 0.935, 0.767], ["Y", 0.9595, 0.0027, 0.7987], ["Y", 0.0883, 0.3906, 0.6985], ["Y", 0.8376, 0.0077, 0.8745], ["Ga", 0.1722, 0.1981, 0.6408], ["Ga", 0.2729, 0.4363, 0.8137], ["O", 0.3759, 0.5552, 0.7829], ["Y", 0.8006, 0.8827, 0.7172], ["O", 0.0097, 0.0178, 0.6219], ["O", 0.995, 0.4949, 0.9649], ["N", 0.8351, 0.4434, 0.9132], ["N", 0.8273, 0.6563, 0.9604], ["N", 0.0659, 0.6451, 0.76], ["O", 0.1707, 0.8339, 0.9642], ["Y", 0.4652, 0.6566, 0.8813], ["O", 0.9535, 0.9088, 0.8454], ["Ga", 0.833, 0.3288, 0.9453], ["O", 0.5033, 0.9999, 0.621], ["O", 0.5945, 0.5459, 0.893], ["Ga", 0.3239, 0.4934, 0.9478], ["Ga", 0.9096, 0.3484, 0.8185], ["Ga", 0.1254, 0.6372, 0.8378], ["O", 0.1675, 0.3318, 0.9652], ["O", 0.2939, 0.5002, 0.7239], ["N", 0.1486, 0.5891, 0.8776], ["O", 0.5732, 0.4575, 0.6733], ["N", 0.3414, 0.1997, 0.7236], ["O", 0.3237, 0.1618, 0.9641], ["Y", 0.1422, 0.4836, 0.766], ["Y", 0.4205, 0.7566, 0.7132], ["Ga", 0.9765, 0.3245, 0.6357], ["O", 0.4883, 0.4757, 0.6198], ["O", 0.3733, 0.6608, 0.6188], ["N", 0.4829, 0.1236, 0.6699], ["Y", 0.6218, 0.4425, 0.9314], ["Y", 0.8197, 0.5103, 0.6595], ["Ga", 0.1096, 0.7915, 0.787], ["N", 0.8843, 0.2854, 0.8568], ["O", 0.6811, 0.8485, 0.62], ["O", 0.6754, 0.9934, 0.7088], ["O", 0.6954, 0.6076, 0.8098], ["Y", 0.4793, 0.4488, 0.7183], ["N", 0.8228, 0.6738, 0.6269], ["Y", 0.2796, 0.1603, 0.7704], ["Y", 0.1364, 0.3729, 0.8714], ["O", 0.6671, 0.344, 0.6235], ["O", 0.8246, 0.9175, 0.918], ["Y", 0.8135, 0.4533, 0.7423], ["O", 0.49, 0.2223, 0.9082], ["N", 0.7966, 0.3196, 0.7867], ["O", 0.6669, 0.8234, 0.9666], ["O", 0.819, 0.159, 0.6216], ["Y", 0.3383, 0.0194, 0.9342], ["Y", 0.6457, 0.0112, 0.6596], ["O", 0.9084, 0.3538, 0.6693], ["Ga", 0.503, 0.2979, 0.6473], ["N", 0.1278, 0.2201, 0.6783], ["N", 0.8352, 0.1671, 0.9612], ["N", 0.1503, 0.3424, 0.623], ["Y", 0.6292, 0.3701, 0.8035], ["Y", 0.4144, 0.3122, 0.8725], ["Ga", 0.9257, 0.4657, 0.8776], ["O", 0.4601, 0.7813, 0.6686], ["O", 0.0019, 0.508, 0.6221], ["O", 0.5911, 0.6895, 0.7257], ["O", 0.434, 0.1548, 0.7977], ["Y", 0.0124, 0.1525, 0.9357], ["Y", 0.5537, 0.6533, 0.6478], ["Y", 0.105, 0.773, 0.7187], ["O", 0.9908, 0.9868, 0.9659], ["O", 0.4933, 0.0034, 0.9647], ["O", 0.6158, 0.4717, 0.7572], ["Ga", 0.2596, 0.7787, 0.8916], ["N", 0.1927, 0.8301, 0.8256], ["N", 0.1895, 0.8395, 0.6267], ["O", 0.6654, 0.7947, 0.8606], ["O", 0.924, 0.5827, 0.8474], ["O", 0.9591, 0.3262, 0.7368], ["N", 0.3289, 0.1736, 0.6252], ["O", 0.1517, 0.2464, 0.7931], ["O", 0.179, 0.6406, 0.6924], ["Ga", 0.1219, 0.9195, 0.8605], ["O", 0.302, 0.4529, 0.9101], ["O", 0.7514, 0.1126, 0.9033], ["N", 0.0935, 0.9459, 0.7742], ["O", 0.0311, 0.9269, 0.7067], ["O", 0.6748, 0.3294, 0.9653], ["Ga", 0.3749, 0.0175, 0.8272], ["O", 0.612, 0.3617, 0.8503], ["Y", 0.6111, 0.6768, 0.7757], ["Ga", 0.4593, 0.116, 0.7107], ["Ga", 0.3471, 0.0111, 0.6405], ["Y", 0.225, 0.6758, 0.6465], ["O", 0.8806, 0.5913, 0.7038], ["Ga", 0.8607, 0.8552, 0.6387], ["Y", 0.6276, 0.9573, 0.9355], ["O", 0.4876, 0.4923, 0.9639], ["O", 0.3541, 0.9177, 0.7225], ["O", 0.5334, 0.0307, 0.8431], ["O", 0.7617, 0.8542, 0.6702], ["O", 0.2881, 0.0966, 0.8521], ["N", 0.1406, 0.8614, 0.899], ["Ga", 0.825, 0.8212, 0.9496], ["Y", 0.7474, 0.1294, 0.7515], ["N", 0.3505, 0.4562, 0.8495], ["Y", 0.0144, 0.6678, 0.935], ["Y", 0.7504, 0.6451, 0.8535], ["N", 0.44, 0.8482, 0.9055], ["O", 0.6378, 0.2328, 0.7291]]}, "definitions": "The barrier for holes is the channel's valence edge less the insulator's, and that for electrons is the insulator's conduction edge less the channel's. By our own rule, the glass's valence edge passes over one filled level for every 20 anions, which in oxides usually puts it 0.2 to 0.7 eV under the highest, and with nitrogen can put it further. Its conduction edge passes over up to as many empty levels that are spread over fewer than ten atoms.", "run_times": ["r²SCAN and HSE06 on the channel's crystal (8 atoms): 8 s on 16 vCPUs (Intel Xeon).", "melt, quench and vibrations of the glass with PET-MAD, 6 runs (115 atoms): 1,914 to 2,595 s each on 4 vCPUs (AMD EPYC).", "r²SCAN relaxation of the glass in the DFT code, 6 runs (115 atoms): 233 to 635 s each on 16 vCPUs (Intel Xeon).", "levels of the glass in the DFT code, once with HSE06 and twice with dielectric-dependent PBE0, 6 runs (115 atoms): 401 to 928 s each on 16 vCPUs (Intel Xeon).", "melt and quench of the insulator on the channel with PET-MAD, 10 runs (282 atoms): 1,161 to 1,772 s each on 16 vCPUs (AMD EPYC).", "r²SCAN relaxation of the stack in the DFT code, 10 runs (378 atoms): 266 to 667 s each on 16 vCPUs (Intel Xeon)."]}